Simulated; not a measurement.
{"formula": "Cs2PbYbCl6", "space_group": "Fm-3m", "property": "spin–orbit splittings at the band edges", "method": {"name": "r²SCAN with spin–orbit coupling", "program": "dft", "known_error": "In our tests on 11 semiconductors with no atom heavier than tellurium, r²SCAN's split-off energies were typically 5% under the measured ones (in Carrier and Wei, arXiv:cond-mat/0403409), while its gaps are usually too narrow, and its spin splittings have had only one test against measurement (Sakano et al., arXiv:1205.3005)."}, "notes": ["The bands, and so the gap, were made self-consistent with spin–orbit coupling, with no atom moved.", "The remaining notes are on the crystal's structure and ground state.", "r²SCAN binds trivalent Yb too weakly, by about 0.6 eV for each Yb atom beyond its usual error, and divalent YbCl₂ by 0.4, in our tests against measurement.", "r²SCAN puts ytterbium's filled 4f states too high, so the real gap may be much wider than r²SCAN's.", "With spin–orbit coupling a gap in r²SCAN+rVV10 is usually too narrow, so it needn't be nearer the real one than the gap without."], "structure": {"cell": {"a": 11.003}, "sites": [["Cs", "8c", 0.25, 0.25, 0.25], ["Pb", "4a", 0, 0, 0], ["Yb", "4b", 0.5, 0.5, 0.5], ["Cl", "24e", 0.2576, 0, 0]], "relaxed_in": "r²SCAN+rVV10", "starting_structure": "a calculated one from the Open Quantum Materials Database"}, "values": {"r²SCAN_gap_without_the_coupling_eV": 0.68, "r²SCAN_gap_with_the_coupling_eV": 0.0}, "ground_state": {"method": "r²SCAN+rVV10", "program": "dft", "energy_above_hull_meV_per_atom": 26, "magnetic_order": "none"}, "notes_on_the_results": {"notes": ["With the coupling any gap is under 0.05 eV in this functional, so there are no band edges to tell of.", "The remaining notes are on the crystal's structure and ground state.", "Spin–orbit coupling takes the ground state's density of states at the Fermi level from 0.00 to 1.86 per eV per atom."]}, "run_times": {"this_property": ["r²SCAN single point, 2 runs (10 atoms): 8 s (3×3×3 k-mesh) and 9 s (5×5×5 k-mesh) on 4 vCPUs (Intel Xeon).", "r²SCAN single point with band energies, 2 runs (10 atoms, 4×4×4 k-mesh): 13 s (bands at 15 k-points) and 15 s (bands at 33 k-points) on 4 vCPUs (Intel Xeon).", "r²SCAN+SOC single point with band energies (10 atoms, 4×4×4 k-mesh, with a search for the band edges over many further k-points): 14 s on 16 vCPUs (Intel Xeon).", "Together these used 6.7 vCPU-minutes."]}}